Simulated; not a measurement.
{"material": "WC on O-terminated diamond(110)", "family": "contacts to diamond", "design": {"semiconductor": "diamond", "face": "(110)", "contact": "WC", "termination": "O"}, "name": "WC on O-terminated diamond(110)", "semiconductor": "diamond", "semiconductor_face": "(110)", "contact": "WC", "contact_structure": "WC type", "contact_space_group": "P-6m2", "spin": "none, so any magnetic order is left out", "terminating_element": "O", "segregated_element": null, "method": "Periodic cells of alternating semiconductor and contact, each with two interfaces and its own orientation of the contact, which takes the strain. The learned potential PET-MAD chose each cell's endings and arrangement. Our DFT code then relaxed all but the semiconductor's middle in r²SCAN (PAW, 480 eV). A barrier joins r²SCAN's Fermi level to the bulk's HSE06 band edges through the electrostatic potential in that middle, with spin–orbit coupling in the valence edge. It and the interface energy are means of the cell's two interfaces. The interface energy is against the bulk semiconductor and the strained contact, whose strain energy is the learned potential's, at the chemical potentials given, which are in the middle of any range that is left free, and against the pure element for any added atoms. That with no reservoir has each cell at the potentials that favour it least, of those that the two crystals allow. A relaxation has settled once its forces are under 0.12 eV/Å and the next step promises under 0.03 eV, or once they are under 0.35 eV/Å and two steps have gained under 0.03 eV.", "check_against_measurements": {"summary": "This method failed its comparison with measurements on such contacts. Against published hole barriers of 38 contacts on bare or terminated diamond, it was 0.62 eV off (root mean square), and 0.31 eV too high on average. The difference between two contacts or terminations was 0.66 eV off, which ties with the 0.67 eV of predicting none. Compounds and interface energies are unchecked. That comparison came before terminated faces were made to keep their order, and a rerun of most of those cases was no better. The calculated gap is 5.30 eV, against a measured 5.47 (as quoted by Baumann and Nemanich, Journal of Applied Physics 83, 2072, 1998). So these values are this method's, and aren't known to be a real contact's.", "properties": {}}, "notes": ["with one cell, the barrier is that of the arrangement found, and another search could give a different one", "the interface energy includes the added atoms' binding, against their own gas or crystal, so it can be negative", "every interface is clean and at 0 K; the search lets the outer 3 to 4 Å of each crystal mix, which for a reactive metal can take up most or all of the contact, as that may be only 11 Å thick", "the search is short and can miss the lowest arrangement, and the barriers have no image lowering or band bending", "the k-mesh is shifted to leave out the zone's centre, so states at a band's very edge aren't sampled; a negative barrier means that the Fermi level lies in the band, and its size is rough", "VASP supplied the band edges' small steps from the k-mesh to the true extrema, and the spin–orbit shift", "each face has one terminating atom for each of its outer atoms, and the search favoured arrangements that keep that layer on it under the contact"], "electron_barrier_eV": 3.02, "hole_barrier_eV": 2.27, "hse06_band_gap_eV": 5.3, "interface_energy_J_per_m2": -0.11, "interface_energy_with_no_reservoir_J_per_m2": -0.11, "values_are": "means over the cells", "cells_without_a_result": 0, "barrier_standard_error_eV": 0.52, "barrier_standard_error_is": "from the 0.52 eV by which such a contact's cells usually scatter", "chemical_potentials_against_the_elements_eV": {"C": 0.0, "W": -0.47}, "cells": [{"contact_face": "(0001)", "contact_strains_percent": [-0.2, -2.2], "area_angstrom2": 35.9, "formula": "C148O16W25", "electron_barrier_eV": 3.02, "hole_barrier_eV": 2.27, "interface_energy_J_per_m2": -0.11, "k_mesh": [6, 4, 1], "largest_force_eV_per_angstrom": 0.326, "relaxation_settled": true, "thickest_mixed_layer_angstrom": 0.0, "contact_atoms": 45, "contact_atoms_over_3.6_angstrom_from_the_semiconductors": 35, "structure_from_the_learned_potential": {"lattice_angstrom": [[-5.035, 0.0, 0.0], [-2.518, -7.121, 0.0], [0.003, 0.221, 36.466]], "species": ["W", "W", "W", "W", "W", "C", "C", "C", "C", "C", "W", "W", "W", "W", "W", "O", "O", "O", "O", "O", "O", "O", "O", "C", "C", "C", "C", "C", "C", "C", "C", "C", "C", "C", "C", "C", "C", "C", "C", "C", "C", "C", "C", "C", "C", "C", "C", "C", "C", "C", "C", "C", "C", "C", "C", "C", "C", "C", "C", "C", "C", "C", "C", "C", "C", "C", "C", "C", "C", "C", "C", "C", "C", "C", "C", "C", "C", "C", "C", "C", "C", "C", "C", "C", "C", "C", "C", "C", "C", "C", "C", "C", "C", "C", "C", "C", "C", "C", "C", "C", "C", "C", "C", "C", "C", "C", "C", "C", "C", "C", "C", "C", "C", "C", "C", "C", "C", "C", "C", "C", "C", "C", "C", "C", "C", "C", "C", "C", "C", "C", "C", "C", "C", "C", "C", "C", "C", "C", "C", "C", "C", "C", "C", "C", "C", "C", "C", "C", "C", "C", "C", "O", "O", "O", "O", "O", "O", "O", "O", "W", "W", "W", "W", "W", "C", "C", "C", "C", "C", "W", "W", "W", "W", "W", "C", "C", "C", "C", "C", "W", "W", "W", "W", "W", "C", "C", "C", "C", "C"], "cartesian_positions_angstrom": [[-2.488, -0.534, -15.384], [-5.012, -1.974, -15.388], [-2.487, -3.415, -15.37], [-2.499, -6.231, -15.312], [-5.016, -4.834, -15.31], [-3.281, -1.974, -14.061], [-0.846, -0.505, -13.946], [-3.356, -4.838, -13.893], [-5.875, -3.437, -13.925], [-5.866, -6.245, -13.911], [-4.953, -1.94, -12.689], [-2.57, -0.54, -12.535], [-2.575, -3.481, -12.495], [-2.504, -6.235, -12.301], [-5.043, -4.854, -12.284], [-3.546, -2.016, -11.558], [-1.467, -2.026, -11.769], [-6.291, -5.592, -10.84], [-3.768, -5.563, -10.853], [-5.063, -0.497, -10.777], [-5.051, -3.608, -10.555], [-2.508, -0.246, -10.556], [-2.502, -3.58, -10.452], [-5.038, -1.042, -9.531], [-1.262, -1.761, -9.246], [-6.294, -5.236, -9.471], [-3.779, -5.23, -9.476], [-2.511, -1.02, -9.478], [-5.037, -4.365, -9.416], [-2.515, -4.382, -9.383], [-3.768, -1.748, -9.246], [-6.29, -6.248, -8.273], [-3.779, -6.251, -8.274], [-0.002, 0.009, -8.238], [-1.259, -2.684, -8.136], [-2.518, -0.002, -8.199], [-3.774, -2.68, -8.143], [-5.032, -3.547, -8.14], [-2.519, -3.555, -8.121], [-1.26, -1.765, -6.882], [-3.774, -5.349, -6.952], [-5.039, -0.879, -6.934], [-6.295, -5.349, -6.945], [-2.518, -4.457, -6.911], [-5.034, -4.459, -6.925], [-3.78, -1.762, -6.89], [-2.517, -0.878, -6.919], [-2.52, -7.114, -5.676], [-6.295, -6.23, -5.675], [-1.258, -2.671, -5.645], [-3.78, -6.231, -5.678], [-2.522, -3.56, -5.652], [-3.783, -2.67, -5.651], [-5.038, -3.567, -5.654], [-2.521, 0.002, -5.665], [-6.299, -5.341, -4.406], [-5.037, -0.887, -4.41], [-3.78, -1.781, -4.401], [-5.039, -4.453, -4.403], [-1.258, -1.78, -4.395], [-2.519, -4.448, -4.402], [-3.779, -5.337, -4.41], [-2.52, -0.89, -4.404], [-5.036, -3.561, -3.147], [-6.294, -6.231, -3.147], [-2.518, -3.561, -3.147], [-3.777, -6.231, -3.147], [-2.518, 0.0, -3.147], [-3.777, -2.67, -3.147], [0.0, 0.0, -3.147], [-1.259, -2.67, -3.147], [-3.777, -1.78, -1.888], [-5.036, -4.451, -1.888], [-1.259, -1.78, -1.888], [-2.518, -4.451, -1.888], [-3.777, -5.341, -1.888], [-2.518, -0.89, -1.888], [-6.294, -5.341, -1.888], [-5.036, -0.89, -1.888], [-2.518, 0.0, -0.629], [-3.777, -2.67, -0.629], [0.0, 0.0, -0.629], [-1.259, -2.67, -0.629], [-2.518, -3.561, -0.629], [-3.777, -6.231, -0.629], [-5.036, -3.561, -0.629], [-6.294, -6.231, -0.629], [-3.777, -5.341, 0.629], [-2.518, -0.89, 0.629], [-6.294, -5.341, 0.629], [-5.036, -0.89, 0.629], [-1.259, -1.78, 0.629], [-2.518, -4.451, 0.629], [-3.777, -1.78, 0.629], [-5.036, -4.451, 0.629], [-2.518, -3.561, 1.888], [-3.777, -6.231, 1.888], [-5.036, -3.561, 1.888], [-6.294, -6.231, 1.888], [0.0, 0.0, 1.888], [-1.259, -2.67, 1.888], [-2.518, 0.0, 1.888], [-3.777, -2.67, 1.888], [-1.259, -1.78, 3.147], [-2.518, -4.451, 3.147], [-3.777, -1.78, 3.147], [-5.036, -4.451, 3.147], [-6.294, -5.341, 3.147], [-5.036, -0.89, 3.147], [-3.777, -5.341, 3.147], [-2.518, -0.89, 3.147], [-3.776, -6.228, 4.396], [-5.032, -3.557, 4.398], [-6.295, -6.232, 4.398], [-2.516, -3.555, 4.406], [-5.035, -7.122, 4.405], [-1.254, -2.671, 4.407], [-2.52, -7.12, 4.407], [-3.775, -2.67, 4.408], [-6.296, -5.34, 5.646], [-5.033, -4.444, 5.651], [-3.772, -5.344, 5.649], [-2.514, -4.446, 5.655], [-2.511, -0.895, 5.665], [-1.252, -1.778, 5.671], [-5.031, -0.895, 5.666], [-3.773, -1.777, 5.671], [-6.287, -6.246, 6.883], [-3.771, -6.251, 6.887], [-5.038, -3.546, 6.909], [-2.513, -0.012, 6.916], [-2.515, -3.545, 6.919], [-5.027, -0.012, 6.93], [-1.256, -2.658, 6.94], [-3.777, -2.66, 6.942], [-5.027, -4.458, 8.113], [-2.515, -4.461, 8.137], [-3.772, -5.331, 8.134], [-6.288, -5.328, 8.137], [-2.511, -0.888, 8.196], [-5.036, -0.897, 8.236], [-3.772, -1.756, 8.267], [-1.259, -1.763, 8.269], [-6.284, -6.258, 9.247], [-3.773, -6.248, 9.243], [-5.024, -3.633, 9.379], [-2.514, -3.642, 9.415], [-5.023, -6.98, 9.48], [-1.249, -2.78, 9.472], [-3.769, -2.772, 9.459], [-2.518, -6.961, 9.537], [-5.01, -4.442, 10.447], [-2.496, -0.637, 10.553], [-2.53, -4.401, 10.55], [-5.06, -0.393, 10.774], [-1.244, -2.441, 10.849], [-3.769, -2.409, 10.829], [-6.059, -5.99, 11.561], [-3.981, -5.978, 11.781], [-2.524, -3.15, 12.282], [-5.016, -1.774, 12.3], [-5.091, -4.522, 12.497], [-2.571, -0.344, 12.534], [-2.427, -6.06, 12.693], [-3.346, -1.755, 13.916], [-3.356, -4.561, 13.928], [-5.87, -3.162, 13.898], [-0.844, -0.375, 13.948], [-5.794, -6.027, 14.066], [-2.497, -3.166, 15.314], [-5.014, -1.768, 15.315], [-5.002, -4.585, 15.373], [-2.492, -6.025, 15.392], [-2.486, -0.344, 15.388], [-3.339, -1.76, 16.793], [-0.812, -0.335, 16.802], [-5.852, -6.022, 16.824], [-3.334, -4.594, 16.798], [-5.856, -3.173, 16.792], [-2.49, -3.18, 18.227], [-5.008, -1.756, 18.221], [-2.489, -0.328, 18.236], [-2.49, -6.022, 18.249], [-5.008, -4.598, 18.243], [-3.334, -1.755, 19.647], [-0.812, -0.322, 19.668], [-5.856, -6.017, 19.677], [-3.338, -4.605, 19.677], [-5.851, -3.184, 19.671]]}, "structure_relaxed_in_r2scan": {"lattice_angstrom": [[-5.035, 0.0, 0.0], [-2.518, -7.121, 0.0], [0.001, 0.173, 36.371]], "species": ["W", "W", "W", "W", "W", "C", "C", "C", "C", "C", "W", "W", "W", "W", "W", "O", "O", "O", "O", "O", "O", "O", "O", "C", "C", "C", "C", "C", "C", "C", "C", "C", "C", "C", "C", "C", "C", "C", "C", "C", "C", "C", "C", "C", "C", "C", "C", "C", "C", "C", "C", "C", "C", "C", "C", "C", "C", "C", "C", "C", "C", "C", "C", "C", "C", "C", "C", "C", "C", "C", "C", "C", "C", "C", "C", "C", "C", "C", "C", "C", "C", "C", "C", "C", "C", "C", "C", "C", "C", "C", "C", "C", "C", "C", "C", "C", "C", "C", "C", "C", "C", "C", "C", "C", "C", "C", "C", "C", "C", "C", "C", "C", "C", "C", "C", "C", "C", "C", "C", "C", "C", "C", "C", "C", "C", "C", "C", "C", "C", "C", "C", "C", "C", "C", "C", "C", "C", "C", "C", "C", "C", "C", "C", "C", "C", "C", "C", "C", "C", "C", "C", "O", "O", "O", "O", "O", "O", "O", "O", "W", "W", "W", "W", "W", "C", "C", "C", "C", "C", "W", "W", "W", "W", "W", "C", "C", "C", "C", "C", "W", "W", "W", "W", "W", "C", "C", "C", "C", "C"], "cartesian_positions_angstrom": [[-2.504, -0.519, -15.367], [-5.037, -1.957, -15.368], [-2.498, -3.394, -15.353], [-2.518, -6.212, -15.298], [-5.034, -4.811, -15.293], [-3.296, -1.958, -14.037], [-0.858, -0.504, -13.917], [-3.372, -4.819, -13.878], [-5.883, -3.397, -13.885], [-5.888, -6.214, -13.882], [-4.976, -1.903, -12.665], [-2.565, -0.518, -12.522], [-2.587, -3.427, -12.495], [-2.529, -6.208, -12.331], [-5.063, -4.808, -12.302], [-3.545, -1.976, -11.54], [-1.443, -2.008, -11.675], [-6.308, -5.557, -10.849], [-3.764, -5.54, -10.859], [-5.044, -0.444, -10.765], [-5.039, -3.588, -10.548], [-2.502, -0.202, -10.521], [-2.507, -3.487, -10.379], [-5.042, -1.046, -9.575], [-1.274, -1.78, -9.293], [-6.297, -5.235, -9.489], [-3.77, -5.224, -9.499], [-2.517, -1.005, -9.479], [-5.038, -4.361, -9.427], [-2.512, -4.363, -9.377], [-3.77, -1.764, -9.277], [-6.294, -6.256, -8.283], [-3.776, -6.255, -8.287], [-0.001, -0.007, -8.234], [-1.262, -2.674, -8.135], [-2.518, -0.009, -8.197], [-3.776, -2.672, -8.133], [-5.036, -3.538, -8.154], [-2.517, -3.552, -8.115], [-1.258, -1.763, -6.896], [-3.775, -5.349, -6.963], [-5.033, -0.882, -6.932], [-6.29, -5.349, -6.961], [-2.516, -4.46, -6.914], [-5.033, -4.457, -6.937], [-3.774, -1.764, -6.891], [-2.516, -0.876, -6.916], [-2.516, -7.105, -5.679], [-6.291, -6.222, -5.682], [-1.257, -2.669, -5.654], [-3.776, -6.224, -5.683], [-2.516, -3.567, -5.654], [-3.775, -2.67, -5.65], [-5.034, -3.564, -5.665], [-2.516, 0.011, -5.665], [-6.291, -5.337, -4.409], [-5.036, -0.881, -4.414], [-3.779, -1.776, -4.399], [-5.034, -4.447, -4.409], [-1.256, -1.778, -4.401], [-2.516, -4.45, -4.402], [-3.776, -5.336, -4.409], [-2.516, -0.886, -4.407], [-5.036, -3.561, -3.147], [-6.294, -6.231, -3.147], [-2.518, -3.561, -3.147], [-3.777, -6.231, -3.147], [-2.518, 0.0, -3.147], [-3.777, -2.67, -3.147], [0.0, 0.0, -3.147], [-1.259, -2.67, -3.147], [-3.777, -1.78, -1.888], [-5.036, -4.451, -1.888], [-1.259, -1.78, -1.888], [-2.518, -4.451, -1.888], [-3.777, -5.341, -1.888], [-2.518, -0.89, -1.888], [-6.294, -5.341, -1.888], [-5.036, -0.89, -1.888], [-2.518, 0.0, -0.629], [-3.777, -2.67, -0.629], [0.0, 0.0, -0.629], [-1.259, -2.67, -0.629], [-2.518, -3.561, -0.629], [-3.777, -6.231, -0.629], [-5.036, -3.561, -0.629], [-6.294, -6.231, -0.629], [-3.777, -5.341, 0.629], [-2.518, -0.89, 0.629], [-6.294, -5.341, 0.629], [-5.036, -0.89, 0.629], [-1.259, -1.78, 0.629], [-2.518, -4.451, 0.629], [-3.777, -1.78, 0.629], [-5.036, -4.451, 0.629], [-2.518, -3.561, 1.888], [-3.777, -6.231, 1.888], [-5.036, -3.561, 1.888], [-6.294, -6.231, 1.888], [0.0, 0.0, 1.888], [-1.259, -2.67, 1.888], [-2.518, 0.0, 1.888], [-3.777, -2.67, 1.888], [-1.259, -1.78, 3.147], [-2.518, -4.451, 3.147], [-3.777, -1.78, 3.147], [-5.036, -4.451, 3.147], [-6.294, -5.341, 3.147], [-5.036, -0.89, 3.147], [-3.777, -5.341, 3.147], [-2.518, -0.89, 3.147], [-3.779, -6.235, 4.399], [-5.032, -3.566, 4.405], [-6.298, -6.237, 4.398], [-2.513, -3.561, 4.406], [-5.038, -7.13, 4.41], [-1.253, -2.674, 4.408], [-2.521, -7.13, 4.413], [-3.774, -2.676, 4.407], [-6.296, -5.346, 5.651], [-5.036, -4.449, 5.655], [-3.776, -5.344, 5.652], [-2.518, -4.448, 5.66], [-2.517, -0.905, 5.668], [-1.258, -1.79, 5.683], [-5.034, -0.906, 5.677], [-3.775, -1.791, 5.68], [-6.293, -6.248, 6.894], [-3.773, -6.246, 6.896], [-5.038, -3.553, 6.913], [-2.514, -0.012, 6.915], [-2.518, -3.553, 6.93], [-5.034, -0.013, 6.934], [-1.26, -2.661, 6.964], [-3.777, -2.664, 6.959], [-5.033, -4.461, 8.114], [-2.515, -4.471, 8.147], [-3.776, -5.338, 8.138], [-6.292, -5.342, 8.138], [-2.517, -0.88, 8.194], [-5.032, -0.887, 8.236], [-3.772, -1.759, 8.282], [-1.257, -1.755, 8.286], [-6.284, -6.253, 9.281], [-3.79, -6.234, 9.294], [-5.031, -3.649, 9.376], [-2.518, -3.652, 9.424], [-5.031, -7.01, 9.485], [-1.252, -2.785, 9.497], [-3.778, -2.779, 9.487], [-2.524, -6.967, 9.576], [-5.022, -4.522, 10.38], [-2.496, -0.693, 10.525], [-2.524, -4.425, 10.545], [-5.044, -0.446, 10.766], [-1.248, -2.471, 10.857], [-3.789, -2.454, 10.848], [-6.065, -6.034, 11.541], [-3.964, -6.006, 11.678], [-2.545, -3.207, 12.3], [-5.046, -1.803, 12.33], [-5.101, -4.576, 12.492], [-2.57, -0.37, 12.525], [-2.46, -6.099, 12.665], [-3.372, -1.797, 13.88], [-3.364, -4.612, 13.885], [-5.89, -3.191, 13.876], [-0.856, -0.384, 13.916], [-5.812, -6.052, 14.035], [-2.517, -3.196, 15.293], [-5.035, -1.796, 15.297], [-5.017, -4.616, 15.354], [-2.518, -6.051, 15.367], [-2.503, -0.369, 15.366], [-3.361, -1.787, 16.75], [-0.833, -0.363, 16.762], [-5.864, -6.05, 16.775], [-3.354, -4.62, 16.762], [-5.878, -3.2, 16.749], [-2.51, -3.206, 18.177], [-5.027, -1.785, 18.175], [-2.509, -0.357, 18.185], [-2.509, -6.051, 18.196], [-5.028, -4.629, 18.195], [-3.346, -1.784, 19.595], [-0.833, -0.348, 19.608], [-5.878, -6.046, 19.62], [-3.36, -4.633, 19.62], [-5.87, -3.214, 19.609]]}}], "run_times": ["structure search with the learned potential PET-MAD (189 atoms): 1,097 s on 16 vCPUs (Intel Xeon).", "r²SCAN relaxation in our DFT code (189 atoms): 288 s on 16 vCPUs (Intel Xeon).", "r²SCAN single point in our DFT code (189 atoms): 780 s on 16 vCPUs (Intel Xeon)."]}